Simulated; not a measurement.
{"series": "Core levels after adsorption of EtOH on the bare nonpolar faces of hexagonal semiconductors", "what_changes": "the compound", "about": "These values are gathered from the members' own records, and the series may have further members that aren't given here. A pair of members is compared in the methods that have both. The methods disagree on it if two put it in opposite orders, each by more than any stated margin, and it's otherwise too close to tell if one is within that margin. Signs are counted likewise. A percentage is null where the mean size is within the margin. Agreement between methods doesn't show that they're right.", "quantities": [{"quantity": "O 1s binding energy from the clean face's vacuum level, in eV", "methods_and_checks": ["Plane-wave PAW DFT in VASP 6.6.1, as the difference of total energies with and without a core hole, corrected on a surface for the hole's periodic images. Each functional takes the same structure, which r²SCAN+rVV10 in our DFT code relaxed, mostly from a learned potential's proposal. Each element's binding energies are tied to one measured line, so the functionals' agreement on their size shows little, and it's their changes between members that test them. The runs have a frozen core, and on our test molecules r²SCAN's 2p shifts of Al, Si, P and S were on average 6 to 7% larger than all-electron PySCF's, by up to 0.6 eV, and some metals' were off by as large a share or more. A small shift whose initial- and final-state parts nearly cancel can be off by a larger one. A member with unlike atoms of an element gives the sort that its note names. Unless the quantity names an element, that atom can be of another element from one member to the next, as the one that binds comes first. Outside metals each face has its own zero, its vacuum level, so a change of binding energy between faces includes that of their potentials, and spectra wouldn't show it as it stands. Members can differ in their site and coverage, and their own records have the known errors."], "members": [{"member": "bare 4H-SiC(11-20)", "note": "1s of O in EtOH, bonded to H and C, and to Si of the surface", "r²SCAN": 539.15, "HSE06": 539.13, "PBEsol": 539.14}, {"member": "bare AlN(10-10)", "note": "1s of O in EtOH, bonded to H and C, and to Al of the surface; its sort is unchecked against measurements", "r²SCAN": 539.66, "HSE06": 539.64, "PBEsol": 539.62}, {"member": "bare GaN(10-10)", "note": "1s of O in EtOH (which has no bond to the surface), bonded to H and C; its sort is unchecked against measurements", "r²SCAN": 536.62, "HSE06": 536.57, "PBEsol": 536.64}, {"member": "bare wurtzite ZnO(10-10)", "note": "1s of O in EtOH, bonded to H and C, and to Zn of the surface", "r²SCAN": 537.93, "HSE06": 537.92, "PBEsol": 537.95}], "agreement": {"margin": 0.1, "all methods": {"on_each_member's_sign": {"agree": 4, "disagree": 0}, "on_each_pair's_order": {"agree": 6, "disagree": 0}}, "HSE06 against r²SCAN": {"on_each_member's_sign": {"agree": 4, "disagree": 0}, "on_each_pair's_order": {"agree": 6, "disagree": 0}, "mean_difference": -0.025, "mean_absolute_difference_as_percent_of_the_mean_size": 0.0, "mean_absolute_difference_in_changes_between_members_as_percent_of_their_mean_size": 1.2}, "PBEsol against r²SCAN": {"on_each_member's_sign": {"agree": 4, "disagree": 0}, "on_each_pair's_order": {"agree": 6, "disagree": 0}, "mean_difference": -0.0025, "mean_absolute_difference_as_percent_of_the_mean_size": 0.0, "mean_absolute_difference_in_changes_between_members_as_percent_of_their_mean_size": 2.0}}}, {"quantity": "shift from free EtOH's O bonded to H and C, in eV", "methods_and_checks": ["Plane-wave PAW DFT in VASP 6.6.1, as the difference of total energies with and without a core hole, corrected on a surface for the hole's periodic images. Each functional takes the same structure, which r²SCAN+rVV10 in our DFT code relaxed, mostly from a learned potential's proposal. Each element's binding energies are tied to one measured line, so the functionals' agreement on their size shows little, and it's their changes between members that test them. The runs have a frozen core, and on our test molecules r²SCAN's 2p shifts of Al, Si, P and S were on average 6 to 7% larger than all-electron PySCF's, by up to 0.6 eV, and some metals' were off by as large a share or more. A small shift whose initial- and final-state parts nearly cancel can be off by a larger one. A member with unlike atoms of an element gives the sort that its note names. Unless the quantity names an element, that atom can be of another element from one member to the next, as the one that binds comes first. Outside metals each face has its own zero, its vacuum level, so a change of binding energy between faces includes that of their potentials, and spectra wouldn't show it as it stands. Members can differ in their site and coverage, and their own records have the known errors."], "members": [{"member": "bare 4H-SiC(11-20)", "note": "1s of O in EtOH, bonded to H and C, and to Si of the surface; counted from free EtOH's O bonded to H and C", "r²SCAN": 0.38, "HSE06": 0.37, "PBEsol": 0.31}, {"member": "bare AlN(10-10)", "note": "1s of O in EtOH, bonded to H and C, and to Al of the surface; counted from free EtOH's O bonded to H and C; its sort is unchecked against measurements", "r²SCAN": 0.89, "HSE06": 0.88, "PBEsol": 0.78}, {"member": "bare GaN(10-10)", "note": "1s of O in EtOH (which has no bond to the surface), bonded to H and C; counted from free EtOH's O bonded to H and C; its sort is unchecked against measurements", "r²SCAN": -2.14, "HSE06": -2.19, "PBEsol": -2.19}, {"member": "bare wurtzite ZnO(10-10)", "note": "1s of O in EtOH, bonded to H and C, and to Zn of the surface; counted from free EtOH's O bonded to H and C", "r²SCAN": -0.84, "HSE06": -0.84, "PBEsol": -0.89}], "agreement": {"margin": 0.1, "all methods": {"on_each_member's_sign": {"agree": 4, "disagree": 0}, "on_each_pair's_order": {"agree": 6, "disagree": 0}}, "HSE06 against r²SCAN": {"on_each_member's_sign": {"agree": 4, "disagree": 0}, "on_each_pair's_order": {"agree": 6, "disagree": 0}, "mean_difference": -0.0175, "mean_absolute_difference_as_percent_of_the_mean_size": 1.6, "mean_absolute_difference_in_changes_between_members_as_percent_of_their_mean_size": 1.5}, "PBEsol against r²SCAN": {"on_each_member's_sign": {"agree": 4, "disagree": 0}, "on_each_pair's_order": {"agree": 6, "disagree": 0}, "mean_absolute_difference_as_percent_of_the_mean_size": 6.6, "mean_absolute_difference_in_changes_between_members_as_percent_of_their_mean_size": 1.9}}}, {"quantity": "C 1s binding energy from the clean face's vacuum level, in eV", "methods_and_checks": ["Plane-wave PAW DFT in VASP 6.6.1, as the difference of total energies with and without a core hole, corrected on a surface for the hole's periodic images. Each functional takes the same structure, which r²SCAN+rVV10 in our DFT code relaxed, mostly from a learned potential's proposal. Each element's binding energies are tied to one measured line, so the functionals' agreement on their size shows little, and it's their changes between members that test them. The runs have a frozen core, and on our test molecules r²SCAN's 2p shifts of Al, Si, P and S were on average 6 to 7% larger than all-electron PySCF's, by up to 0.6 eV, and some metals' were off by as large a share or more. A small shift whose initial- and final-state parts nearly cancel can be off by a larger one. A member with unlike atoms of an element gives the sort that its note names. Unless the quantity names an element, that atom can be of another element from one member to the next, as the one that binds comes first. Outside metals each face has its own zero, its vacuum level, so a change of binding energy between faces includes that of their potentials, and spectra wouldn't show it as it stands. Members can differ in their site and coverage, and their own records have the known errors."], "members": [{"member": "bare 4H-SiC(11-20)", "note": "1s of C in EtOH, bonded to 2 H, O and C; its own record has a doubt. Its energy was slow to settle, probably as electrons drifted into a level that the hole pulls down, so every functional's value may include some or all of that transfer.", "HSE06": 292.33, "PBEsol": 292.17}, {"member": "bare AlN(10-10)", "note": "1s of C in EtOH, bonded to 2 H, O and C; its sort is unchecked against measurements", "r²SCAN": 292.34, "HSE06": 292.44, "PBEsol": 292.23}, {"member": "bare GaN(10-10)", "note": "1s of C in EtOH (which has no bond to the surface), bonded to 2 H, O and C; its sort is unchecked against measurements", "r²SCAN": 291.17, "HSE06": 291.24, "PBEsol": 291.09}, {"member": "bare wurtzite ZnO(10-10)", "note": "1s of C in EtOH, bonded to 2 H, O and C", "r²SCAN": 292.03, "HSE06": 292.11, "PBEsol": 291.95}]}, {"quantity": "shift from free EtOH's C bonded to 2 H, O and C, in eV", "methods_and_checks": ["Plane-wave PAW DFT in VASP 6.6.1, as the difference of total energies with and without a core hole, corrected on a surface for the hole's periodic images. Each functional takes the same structure, which r²SCAN+rVV10 in our DFT code relaxed, mostly from a learned potential's proposal. Each element's binding energies are tied to one measured line, so the functionals' agreement on their size shows little, and it's their changes between members that test them. The runs have a frozen core, and on our test molecules r²SCAN's 2p shifts of Al, Si, P and S were on average 6 to 7% larger than all-electron PySCF's, by up to 0.6 eV, and some metals' were off by as large a share or more. A small shift whose initial- and final-state parts nearly cancel can be off by a larger one. A member with unlike atoms of an element gives the sort that its note names. Unless the quantity names an element, that atom can be of another element from one member to the next, as the one that binds comes first. Outside metals each face has its own zero, its vacuum level, so a change of binding energy between faces includes that of their potentials, and spectra wouldn't show it as it stands. Members can differ in their site and coverage, and their own records have the known errors."], "members": [{"member": "bare 4H-SiC(11-20)", "note": "1s of C in EtOH, bonded to 2 H, O and C; counted from free EtOH's C bonded to 2 H, O and C; its own record has a doubt. Its energy was slow to settle, probably as electrons drifted into a level that the hole pulls down, so every functional's value may include some or all of that transfer.", "HSE06": -0.04, "PBEsol": -0.19}, {"member": "bare AlN(10-10)", "note": "1s of C in EtOH, bonded to 2 H, O and C; counted from free EtOH's C bonded to 2 H, O and C; its sort is unchecked against measurements", "r²SCAN": 0.0, "HSE06": 0.06, "PBEsol": -0.12}, {"member": "bare GaN(10-10)", "note": "1s of C in EtOH (which has no bond to the surface), bonded to 2 H, O and C; counted from free EtOH's C bonded to 2 H, O and C; its sort is unchecked against measurements", "r²SCAN": -1.17, "HSE06": -1.14, "PBEsol": -1.27}, {"member": "bare wurtzite ZnO(10-10)", "note": "1s of C in EtOH, bonded to 2 H, O and C; counted from free EtOH's C bonded to 2 H, O and C", "r²SCAN": -0.31, "HSE06": -0.27, "PBEsol": -0.41}]}, {"quantity": "shift from free EtOH's C bonded to 3 H and C, in eV", "methods_and_checks": ["Plane-wave PAW DFT in VASP 6.6.1, as the difference of total energies with and without a core hole, corrected on a surface for the hole's periodic images. Each functional takes the same structure, which r²SCAN+rVV10 in our DFT code relaxed, mostly from a learned potential's proposal. Each element's binding energies are tied to one measured line, so the functionals' agreement on their size shows little, and it's their changes between members that test them. The runs have a frozen core, and on our test molecules r²SCAN's 2p shifts of Al, Si, P and S were on average 6 to 7% larger than all-electron PySCF's, by up to 0.6 eV, and some metals' were off by as large a share or more. A small shift whose initial- and final-state parts nearly cancel can be off by a larger one. A member with unlike atoms of an element gives the sort that its note names. Unless the quantity names an element, that atom can be of another element from one member to the next, as the one that binds comes first. Outside metals each face has its own zero, its vacuum level, so a change of binding energy between faces includes that of their potentials, and spectra wouldn't show it as it stands. Members can differ in their site and coverage, and their own records have the known errors."], "members": [{"member": "bare 4H-SiC(11-20)", "note": "1s of C in EtOH, bonded to 3 H and C; counted from free EtOH's C bonded to 3 H and C", "r²SCAN": 0.2, "HSE06": 0.19, "PBEsol": 0.11}, {"member": "bare AlN(10-10)", "note": "1s of C in EtOH, bonded to 3 H and C; counted from free EtOH's C bonded to 3 H and C; its sort is unchecked against measurements", "HSE06": -0.06, "PBEsol": -0.18}, {"member": "bare GaN(10-10)", "note": "1s of C in EtOH (which has no bond to the surface), bonded to 3 H and C; counted from free EtOH's C bonded to 3 H and C; its sort is unchecked against measurements", "r²SCAN": -1.19, "HSE06": -1.19, "PBEsol": -1.27}, {"member": "bare wurtzite ZnO(10-10)", "note": "1s of C in EtOH, bonded to 3 H and C; counted from free EtOH's C bonded to 3 H and C", "r²SCAN": -0.49, "HSE06": -0.44, "PBEsol": -0.61}]}, {"quantity": "shift from the substrate's own line, of a surface atom that the species has changed, in eV", "methods_and_checks": ["Plane-wave PAW DFT in VASP 6.6.1, as the difference of total energies with and without a core hole, corrected on a surface for the hole's periodic images. Each functional takes the same structure, which r²SCAN+rVV10 in our DFT code relaxed, mostly from a learned potential's proposal. Each element's binding energies are tied to one measured line, so the functionals' agreement on their size shows little, and it's their changes between members that test them. The runs have a frozen core, and on our test molecules r²SCAN's 2p shifts of Al, Si, P and S were on average 6 to 7% larger than all-electron PySCF's, by up to 0.6 eV, and some metals' were off by as large a share or more. A small shift whose initial- and final-state parts nearly cancel can be off by a larger one. A member with unlike atoms of an element gives the sort that its note names. Unless the quantity names an element, that atom can be of another element from one member to the next, as the one that binds comes first. Outside metals each face has its own zero, its vacuum level, so a change of binding energy between faces includes that of their potentials, and spectra wouldn't show it as it stands. Members can differ in their site and coverage, and their own records have the known errors."], "members": [{"member": "bare 4H-SiC(11-20)", "note": "2p3/2 of surface Si bonded to 3 C, and to O of the species", "r²SCAN": 0.2, "HSE06": 0.21, "PBEsol": 0.16}, {"member": "bare AlN(10-10)", "note": "2p3/2 of surface Al bonded to 3 N, and to O of the species; its sort is unchecked against measurements", "r²SCAN": 0.62, "HSE06": 0.66, "PBEsol": 0.6}, {"member": "bare wurtzite ZnO(10-10)", "note": "2p3/2 of surface Zn bonded to 3 O, and to O of the species", "r²SCAN": 0.2, "HSE06": 0.2, "PBEsol": 0.21}], "agreement": {"margin": 0.1, "all methods": {"on_each_member's_sign": {"agree": 3, "disagree": 0}, "on_each_pair's_order": {"agree": 2, "disagree": 0, "too_close_to_tell": 1}}, "HSE06 against r²SCAN": {"on_each_member's_sign": {"agree": 3, "disagree": 0}, "on_each_pair's_order": {"agree": 2, "disagree": 0, "too_close_to_tell": 1}, "mean_difference": 0.0167, "mean_absolute_difference_as_percent_of_the_mean_size": 4.9, "mean_absolute_difference_in_changes_between_members_as_percent_of_their_mean_size": 9.5}, "PBEsol against r²SCAN": {"on_each_member's_sign": {"agree": 3, "disagree": 0}, "on_each_pair's_order": {"agree": 2, "disagree": 0, "too_close_to_tell": 1}, "mean_difference": -0.0167, "mean_absolute_difference_as_percent_of_the_mean_size": 6.9, "mean_absolute_difference_in_changes_between_members_as_percent_of_their_mean_size": 11.9}}}]}